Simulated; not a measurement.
{"film": "amorphous In–Ga–Zn oxide (In:Ga:Zn = 1:4:1)", "defect": "an oxygen vacancy", "method": "Plane-wave PAW DFT in VASP 6.6.1, with the potentials In_d, Ga_d_GW, Zn, O and H, at 450 eV, in a periodic amorphous cell of about 72 metal atoms, made self-consistent at the one k-point (¼, ¼, ¼). Each run begins with a rough one in PBEsol, which in a charged cell gives a BRMIX warning, as it starts from neutral atoms. Every run is a single point at a structure that r²SCAN relaxed in our DFT code, in a cell that a learned potential had quenched. A defect's structure is a minimum from a search about one site. It needn't be the lowest there, nor its charge the stable one. The cell has one defect for about 100 O, and a uniform background cancels any charge. Its O are matched to the perfect film's by the least movement, which also names any vacant site, and a distance from the defect is from the nearest of that site and its H. r²SCAN and LAK are meta-GGAs, and HSE06 is a screened hybrid. A shift is a core electron's binding energy, as XPS sees it, less its element's mean in the perfect cell. An initial-state shift has no hole, and is that of the depth of r²SCAN's 1s level, for the metals too. A shift with the hole comes from the cost in total energy of taking an electron from one atom's O 1s, In 3d, Ga 2p or Zn 2p shell and out of the cell, while the valence electrons relax, without spin, and the atoms and the other core electrons are held. That cost less the 1s level's depth is set against its mean over eight O, or two atoms of that metal, drawn at random from the perfect cell, and the difference is added to the initial-state shift. A defect's cell is aligned with the perfect one on the levels of the half of the atoms that lie furthest from the defect. The atoms described are any hydroxyl's O, the nearest metal to any H on metal and, where electrons are trapped, the nearby metal or pair of metals whose spheres gain most s electrons in r²SCAN. Beside an H, those must also match the metals that hold the electrons in our DFT code. If that leaves no O or no metal, the most changed one is added, which is that within 4 Å whose 1s level the defect moves most, up or down. In, Ga and Zn count as bonded to O within 2.65, 2.35 and 2.5 Å, and to H within 2.45, 2.2 and 2.25, and H to O within 1.3.", "film's_making": "The film is modelled by 8 cubic, periodic and stoichiometric cells of 174 atoms, with no surface and no hydrogen of their own. A learned potential cooled each from a melt, at 10 K/ps from 1,900 to 700 K, at no pressure. r²SCAN relaxed the cells to zero pressure, though a cube keeps a shear stress of about 1 GPa, and aged them: it put a vacancy (neutral, and +2) or a proton at each O, or a hydride beside each metal atom, relaxed, undid that and relaxed again, and kept any form that was over 0.04 eV lower with no O–O or metal–metal bond. A wider search can still find lower ones. A sputtered or ALD film isn't made so, and its structure may differ.", "known_errors": "An initial-state shift can have the wrong sign beside a defect: in our first 450 or so defects, r²SCAN's hole added 0.4 to 1.0 eV at a hydroxyl, and took 0.3 to 1.0 eV from a metal with trapped electrons, 0.2 ± 0.1 from a hydride's metal and 0.1 ± 0.2 from an O beside a vacancy. Beside a charged defect that was alone, with no free carriers, the shifts would be roughly 0.2 eV higher for each positive charge and lower for each negative one, which can be 100% of them, and that isn't added. The few drawn atoms leave the zero of the shifts with a hole unsure by about 0.04 eV, or 8% of a shift of 0.5 eV. In five defects' cells, a cutoff of 600 eV or four k-points moved r²SCAN's shifts by at most 0.01 eV, or 2% of their mean size. Between gases, such shifts were within about 5% of those of PySCF with all electrons, though each metal had only two or three gases. No larger cell was tried, and no second code has repeated a film.", "lab_check": "Against hydroxyls' measured O 1s shifts in eight crystalline hydroxides and oxyhydroxides, r²SCAN's were 14% (0.16 eV) off on average, mostly too small, which passes our bar of 25%. LAK's and HSE06's were 12% off. In amorphous InGaZnO₄, ZnGa₂O₄ and ZnAl₂O₄, seven separations of O 1s from a metal's line, less the same in that metal's own oxide, were 92% (0.23 eV) off in r²SCAN, which misses that bar, though the sources themselves scatter by 0.1 to 0.3 eV. The shifts of metal–metal bonds in GaSe and InSe had the right sign and were 33% too small, but are too few for a test. No shift at a vacancy or a hydride was checked.", "series": "XPS shifts: oxygen vacancies in amorphous In–Ga–Zn oxide (In:Ga:Zn = 1:4:1)", "cell": {"name": "cell 6, site 126", "atoms_with_no_defect": "In12 Ga48 Zn12 O102", "side_Å": 13.08, "film's_density_g/cm³": 5.53}, "charge": "+2", "metals_about_the_vacant_site_in_the_perfect_film": "Ga2Zn", "atoms_within_4_Å_of_the_defect_or_described_below,_by_their_numbers_in_this_cell,_xyz_in_Å": "the vacant site: 0.00 0.00 0.00; Ga 48: -1.67 0.43 -1.10; O 149: -0.25 -0.07 -2.17; O 126: -2.07 0.29 0.67; Ga 22: 1.43 -0.69 -1.69; O 118: 2.41 0.47 -0.62; Ga 58: -1.45 -1.01 1.85; Zn 68: 0.44 1.67 2.03; O 116: -0.90 -2.49 0.96; O 143: -0.42 0.19 2.82; O 160: 1.31 -2.48 -1.35; O 101: -1.70 2.25 -1.47; O 151: 0.40 3.26 0.76; In 10: 1.14 -3.17 0.69; O 109: 2.70 -1.79 1.16; O 135: -2.77 -0.80 -1.95; O 100: 2.37 1.64 2.01; O 168: 0.87 2.80 -2.22; Ga 31: 3.68 -0.50 0.32; Zn 61: 0.00 1.46 -3.45; Ga 54: -0.50 3.62 -0.90; O 166: 2.22 0.02 -3.22", "about_this_form": ["A wider search in r²SCAN has since found a lower form at this site and charge.", "The film doesn't go back once this defect is undone, so its changes include a lasting rearrangement."], "atoms": [{"line": "O 1s of atom 149", "is": "the most changed O within 4 Å", "neighbours_(and_how_many_O_each_metal_has)": "Ga at 1.84 Å (4 O), Ga at 1.86 Å (4 O), Zn at 2.01 Å (4 O)", "from_the_defect_Å": 2.18, "in_the_perfect_film": "Zn at 1.95 Å (5 O), Ga at 1.98 Å (5 O), Ga at 1.99 Å (5 O), Ga at 2.02 Å (5 O)", "moved_from_there_Å": 0.47, "initial-state_shift_in_r²SCAN_eV": 0.47, "of_which_the_change_from_the_perfect_film_eV": 0.58, "shift_with_the_hole_eV": {"r²SCAN": 0.42, "LAK": 0.4, "HSE06": 0.43}}, {"line": "Zn 2p of atom 68", "is": "the most changed metal within 4 Å", "neighbours": "O at 1.88, 1.93, 2.04 and 2.09 Å; nearest metal Ga at 2.93 Å", "from_the_defect_Å": 2.67, "in_the_perfect_film": "O at 1.92, 1.95, 1.97 and 2.07 Å; nearest metal Ga at 3.06 Å", "moved_from_there_Å": 0.8, "initial-state_shift_in_r²SCAN_eV": 0.31, "of_which_the_change_from_the_perfect_film_eV": 0.62, "shift_with_the_hole_eV": {"r²SCAN": 0.21, "LAK": 0.21, "HSE06": 0.22}}], "other_atoms_within_4_Å": {"columns": "the atom (and its neighbours), its distance from the defect in Å, its initial-state shift in r²SCAN, and the change in that from the perfect film, in eV", "rows": ["Ga 48 (4 O, was 5 O) 2.05 0.29 0.51", "O 126 (InGa2, was In2Ga2) 2.19 0.63 0.33", "Ga 22 (4 O, was 5 O) 2.32 0.25 0.28", "O 118 (InGa2) 2.53 0.15 0.43", "Ga 58 (4 O) 2.56 0.57 0.34", "O 116 (InGa2) 2.82 0.66 0.20", "O 143 (Ga2Zn) 2.85 0.19 0.44", "O 160 (In2Ga) 3.11 0.41 0.28", "O 101 (Ga2Zn) 3.18 0.13 0.20", "O 151 (InGa2Zn) 3.37 0.29 0.19", "In 10 (5 O) 3.44 0.33 0.15", "O 109 (InGa2) 3.44 0.08 0.05", "O 135 (InGa2) 3.48 0.31 0.37", "O 100 (InGaZn) 3.51 -0.30 0.12", "O 168 (InGa2Zn) 3.68 0.01 0.05", "Ga 31 (4 O) 3.73 0.10 0.21", "Zn 61 (4 O, was 5 O) 3.74 0.42 0.23", "Ga 54 (5 O) 3.76 0.21 0.16", "O 166 (InGa2, was InGa2Zn) 3.91 0.31 0.30"]}, "initial-state_shifts_in_r²SCAN_of_the_cell's_101_O": {"mean_change_from_the_perfect_film_of_the_13_within_4_Å_eV": 0.27, "greatest_eV": {"here": 0.83, "at_the_same_sites_in_the_perfect_film": 0.88}, "number_over_+0.8_eV": {"here": 1, "at_the_same_sites_in_the_perfect_film": 1}}, "rough_addition_to_the_shifts_beside_the_defect_if_it_were_alone,_with_no_background_or_free_carriers,_as_a_point_charge_in_the_film's_calculated_static_permittivity_eV": 0.43, "mean_seconds_for_one_hole_on_16_vCPUs,_with_the_last_two_starting_from_r²SCAN's_orbitals": {"the start in PBEsol": 366, "r²SCAN": 592, "LAK": 494, "HSE06": 3222}, "run_times": ["r²SCAN ground state, with core levels and field gradients, in VASP, 2 runs (173 to 174 atoms): 579 to 1,046 s each on 16 vCPUs (AMD EPYC, Intel Xeon).", "single points with a core hole in r²SCAN, then LAK, then HSE06, in VASP, 2 runs (173 atoms): 4,121 to 5,233 s each on 16 vCPUs (Intel Xeon).", "LAK ground state, with core levels and field gradients, in VASP (173 atoms): 741 s on 16 vCPUs (AMD EPYC).", "HSE06 ground state, with core levels and field gradients, in VASP (173 atoms): 7,383 s on 16 vCPUs (Intel Xeon)."]}